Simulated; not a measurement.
{"formula": "Ca3AlN3", "space_group": "P2_1/c", "property": "Seebeck coefficient against doping and temperature", "of": {"carriers": "electrons"}, "method": {"name": "Boltzmann equation at a constant relaxation time, on HSE06's bands with spin–orbit coupling, as our own script fitted them to its levels and r²SCAN's", "program": "The DFT code and BoltzTraP2 26.3.1", "known_error": "In our only tests with gaps over 1 eV in r²SCAN, on three oxides and TiCoSb, whose gaps reach 2.2 eV, it fell short of all 14 measured coefficients, typically by a third. Our checks add no k-points between the lines that a note describes, so a value can occasionally be off by several times what they show, above all where many bands cross near an edge, as in a supercell."}, "notes": ["Each mass is that of one parabolic band with as many electrons and the same conductivity or Seebeck coefficient.", "The values without an axis are for grains of all orientations side by side. In so low a symmetry the axes are the conductivity's principal ones, which are found anew at each doping and temperature.", "While one sign of carrier conducts, the coefficient depends on how the relaxation time changes with energy, and not on its length. The second set of values has scattering in proportion to the density of states, which in doped crystals missed measurements by more, nearly always falling short, and sometimes had the wrong sign.", "Doping only moves the Fermi level in the static crystal's bands, which is crude at 10²¹ per cm³. Phonon drag and polarons are left out, and whether the crystal can be so doped or so heated isn't calculated.", "The remaining notes are on the crystal's structure and ground state.", "The gap in r²SCAN is typically 20 to 30% too narrow, by our tests."], "caution": "Some of these results are doubtful; see the notes after them.", "structure": {"cell": {"a": 6.854, "b": 6.099, "c": 9.761, "beta": 93.83}, "sites": [["Ca", "4e", 0.076, 0.1419, 0.1495], ["Ca", "4e", 0.3529, 0.7175, 0.8047], ["Ca", "4e", 0.3729, 0.2069, 0.9238], ["Al", "4e", 0.1601, 0.5904, 0.0601], ["N", "4e", 0.1033, 0.0389, 0.3823], ["N", "4e", 0.2585, 0.6242, 0.5288], ["N", "4e", 0.3397, 0.0685, 0.6762]], "relaxed_in": "r²SCAN", "starting_structure": "a calculated one from the Materials Project"}, "values": {"net_doping_per_cm3": [1e+18, 1e+19, 1e+20, 1e+21], "seebeck_coefficient_microvolt_per_K": {"300 K": [-356, -176, -47, -54], "600 K": [-458, -266, -100, -76], "900 K": [-529, -334, -165, -97]}, "seebeck_coefficient_with_scattering_by_density_of_states_microvolt_per_K": {"300 K": [-308, -132, -38, 151], "600 K": [-415, -227, -65, 111], "900 K": [-476, -281, -104, 64]}, "seebeck_coefficient_by_axis_microvolt_per_K": {"best conducting": {"300 K": [null, -175, -50, -71], "600 K": [-461, -269, -100, -96], "900 K": [-529, -334, -161, -114]}, "second": {"300 K": [-355, -175, -47, -45], "600 K": [-458, -266, -104, -65], "900 K": [-536, -341, -177, -85]}, "third": {"300 K": [-358, -177, -44, -37], "600 K": [-457, -263, -94, -61], "900 K": [-524, -328, -158, -86]}}, "conductivity_over_relaxation_time_1e18_per_ohm_m_s": {"300 K": [0.08, 0.78, 9.5, 30], "600 K": [0.08, 0.81, 8.2, 27], "900 K": [0.069, 0.68, 5.9, 24]}, "conductivity_over_relaxation_time_by_axis_1e18_per_ohm_m_s": {"best conducting": {"300 K": [null, 0.83, 11, 35], "600 K": [0.086, 0.87, 9.1, 32], "900 K": [0.075, 0.74, 6.5, 28]}, "second": {"300 K": [0.079, 0.77, 9.1, 32], "600 K": [0.078, 0.78, 7.9, 29], "900 K": [0.068, 0.67, 5.9, 25]}, "third": {"300 K": [0.076, 0.74, 8.8, 21], "600 K": [0.076, 0.77, 7.5, 21], "900 K": [0.065, 0.64, 5.4, 19]}}, "fermi_level_above_the_conduction_band_bottom_eV": {"300 K": [-0.04, 0.03, 0.22, 0.46], "600 K": [-0.14, -0.01, 0.2, 0.43], "900 K": [-0.27, -0.09, 0.13, 0.39]}, "conductivity_mass_in_electron_masses": {"300 K": [0.35, 0.36, 0.3, 0.95], "600 K": [0.35, 0.35, 0.35, 1.0], "900 K": [0.41, 0.41, 0.48, 1.2]}, "seebeck_mass_in_electron_masses": {"300 K": [0.34, 0.36, 0.34, 1.8], "600 K": [0.38, 0.39, 0.39, 1.3], "900 K": [0.44, 0.45, 0.51, 1.2]}, "highest_power_factor_over_relaxation_time_1e10_W_per_m_K2_s": {"300 K": 8.5, "600 K": 16, "900 K": 22}, "doping_at_that_power_factor_per_cm3": {"300 K": 1e+21, "600 K": 1e+21, "900 K": 1e+21}, "seebeck_coefficient_at_that_power_factor_microvolt_per_K": {"300 K": -54, "600 K": -76, "900 K": -97}, "with_a_coefficient_of_at_least_100_microvolt_per_K": {"highest_power_factor_over_relaxation_time_1e10_W_per_m_K2_s": {"300 K": 3.1, "600 K": 8.7, "900 K": 22}, "doping_at_that_power_factor_per_cm3": {"300 K": 4e+19, "600 K": 6e+19, "900 K": 8e+20}, "seebeck_coefficient_at_that_power_factor_microvolt_per_K": {"300 K": -102, "600 K": -136, "900 K": -100}}, "gap_of_these_bands_eV": 3.64}, "ground_state": {"method": "r²SCAN", "program": "dft", "energy_above_hull_meV_per_atom": 0, "magnetic_order": "none"}, "notes_on_the_results": {"notes": ["The bands are r²SCAN's, corrected by a fit to HSE06's own levels at 36 k-points. Near the edges the fit misses a point that is left out of it by about 6 meV, on average.", "The bands have a gap of 3.64 eV, against a gap of 3.10 eV in r²SCAN with spin–orbit coupling.", "Within 0.3 eV of their bottom, the conduction bands have minima at Γ (one valley).", "The sums count the calculated bands' states within 1.2 eV of the band edges, with BoltzTraP2's limit on the Fermi function's argument (fd._FD_XMAX) set to 60. For the second set, our script finds the mean squared velocity at each energy in bins of 0.005 meV, on up to eight randomly shifted k-meshes.", "BoltzTraP2 interpolated the bands from 385 k-points that symmetry leaves distinct, and misses further points near the edges by about 3 meV. The crystal's lattice planes lie up to 9.7 Å apart, so each k-point near a band edge was put on a line of 12 across the zone, at right angles to those planes. As a check, the sums were repeated with lines of half as many, and with a Fourier series that is smoother from one line to the next, each time with other random shifts. That changes the given tables of Seebeck coefficients and conductivities by 5% or less, with a coefficient's size taken as at least 86 μV/K and at most 500. Any that it changes by over 5%, or doesn't give, is null, as is an axis's coefficient wherever its conductivity is. So is any mass or power factor that rests on one, or itself changes by over 10%, or whose best doping isn't settled.", "The highest power factor is sought among the dopings of 10¹⁷ to 10²¹ per cm³ that give the coefficient the carriers' own sign, and leave the Fermi level within 0.5 eV of the gap. At 300, 600 and 900 K it is still rising at one of those limits. At 300, 600 and 900 K its coefficient is under 100 μV/K in size, so the carriers' own conduction of heat would leave a poor thermoelectric."]}, "run_times": {"this_property": ["r²SCAN+SOC single point with band energies, 7 runs (28 atoms, 24 k-points): from 17 s (bands at 6 k-points) to 55 s (bands at 55 k-points) on 16 vCPUs (AMD EPYC), summing to 4.0 min.", "Gaussian-process model of a hybrid's correction to the bands, 3 runs: 2 to 3 s each on 4 vCPUs (AMD EPYC), summing to 8 s.", "HSE06+SOC single point with band energies, 4 runs (28 atoms, 12 k-points, light settings): from 72 s (bands at 6 k-points) to 1.9 min (bands at 9 k-points) on 32 vCPUs (AMD EPYC), summing to 5.8 min.", "r²SCAN+SOC single point with band energies, 4 runs (28 atoms, 24 k-points): from 76 s to 6.0 min (both of those: bands at 68 k-points) on 16 vCPUs (Intel Xeon), summing to 11 min.", "BoltzTraP2, band interpolation and Boltzmann transport, 3 runs (28 atoms, 24 bands): from 16 s (385 irreducible k-points) to 19 s (262 irreducible k-points) on 4 vCPUs (AMD EPYC), summing to 53 s.", "BoltzTraP2, band interpolation and search for valleys (28 atoms, 24 bands, 120 irreducible k-points): 3 s on 4 vCPUs (AMD EPYC).", "Together these used 7.3 vCPU-hours."]}}